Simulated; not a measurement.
{"formula": "RbInSnBr6", "space_group": "P312", "property": "refractive index and optical absorption", "method": {"name": "r²SCAN+rVV10 by independent particles, moved to HSE06's gap, without excitons, local fields, phonons or spin–orbit coupling", "program": "dft", "known_error": "In our tests on 54 crystals with direct gaps over 1.2 eV, it missed the refractive index measured below the gap by 3% on average, while Abbe numbers were about a quarter too high, and absorption near the edge was often only half the measured."}, "notes": ["The onsets share the error of HSE06's gap. In our tests on 31 oxides and halides of Zn, Cd, Ga, In, Ge, Sn or Sb, HSE06's gap was nearly always narrower than the measured one, by 0.55 eV on average.", "Coordinates of k are in the reciprocal axes of the conventional cell.", "The remaining notes are on the crystal's structure and ground state.", "The gap of a halide in r²SCAN+rVV10 is typically 25 to 35% too narrow, by our tests."], "caution": "Some of these results are doubtful; see the notes after them.", "values": {"refractive_index_at_long_wavelengths": 1.92, "electronic_permittivity": 3.69, "refractive_index_at_589_nm": 2.0, "refractive_index_at_589_nm_by_polarisation": {"across c": 2.01, "along c": 1.96}, "birefringence_at_long_wavelengths": 0.049, "birefringence_at_589_nm": 0.057, "abbe_number": 17, "onset_of_direct_absorption_at_1_per_μm_eV": 3.16, "onset_above_band_gap_eV": 0.38, "onset_of_direct_absorption_at_10_per_μm_eV": 4.35, "direct_absorption_at_589_nm_per_μm": 0, "efficiency_of_an_ideal_solar_cell_0.5_μm_thick_by_direct_absorption_percent": 0.7}, "structure": {"cell": {"a": 7.408, "c": 7.058}, "sites": [["Rb", "1a", 0, 0, 0], ["In", "1d", "1/3", "2/3", 0.5], ["Sn", "1f", "2/3", "1/3", 0.5], ["Br", "6l", 0.029, 0.3857, 0.2743]], "relaxed_in": "r²SCAN+rVV10", "starting_structure": "a calculated one from the Alexandria database"}, "ground_state": {"method": "r²SCAN+rVV10", "program": "dft", "energy_above_hull_meV_per_atom": 53, "magnetic_order": "none"}, "notes_on_the_results": {"notes": ["Every transition is moved up by 0.59 eV, which makes the least direct gap 3.16 eV, as in HSE06. The band gap in HSE06 is 2.78 eV, and without phonons nothing is absorbed between the two.", "The transition across r²SCAN+rVV10's least direct gap, at a point near k = (0.17, 0, 0), is weak: its Kane energy 2|p|²/m is 0.10 eV, as a mean over polarisations (0.15 across c and 0.00 along c). The first transition at that point whose mean Kane energy is 1 eV or more lies 1.41 eV higher.", "Some polarisation reaches 1 per μm at 3.16 eV, but from 3.29 to 4.08 eV none does, and only at 4.17 eV do they all. By axis, it is first reached at 3.16 eV across c and 4.09 eV along c. In between, the strongest absorption falls back to 0.00 per μm, at 3.56 eV.", "Up to 10 eV, the mean ε₂, smoothed by 0.1 eV, has peaks of 5.7 at 4.9 eV, 7.4 at 6.5 eV and 3.8 at 8.7 eV.", "Sunlight (AM1.5G) offers 3.2 mA/cm² above the band gap of 2.78 eV, of which a film 500 nm thick on a mirror, with no reflection at its front, absorbs 0.3 by direct transitions. With only the radiative loss of a perfect absorber with that gap, a film's efficiency would be 0.7%. With so indirect a gap a real film also absorbs with a phonon's help, as silicon does, and could be far more efficient.", "A weaker band lies below the main absorption, and the onset at 1 per μm may be either's."]}, "run_times": {"this_property": ["HSE06 single point with band energies (9 atoms, 36 k-points, bands at 6 k-points): 22 s on 16 vCPUs (AMD EPYC).", "r²SCAN+rVV10 single point with independent-particle optics (9 atoms, 4×4×4 k-mesh, 96 bands, k·p interpolation between the k-points): 56 s on 4 vCPUs (Intel Xeon).", "r²SCAN+rVV10 single point with independent-particle optics (9 atoms, 4×4×4 k-mesh, 1 k-point for the optics, 23 empty bands): 37 s on 4 vCPUs (Intel Xeon).", "Together these used 12 vCPU-minutes."]}}